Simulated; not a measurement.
{"formula": "K3Ca2UO6", "space_group": "C2/m", "property": "band gap", "method": {"name": "HSE06, without phonons or spin–orbit coupling", "program": "dft", "known_error": "We have no test on such magnets, and in our tests on four magnetic dioxides of actinides HSE06 missed the measured gap by 0.3 eV on average."}, "notes": ["Spin–orbit coupling, which is left out, splits a partly filled f shell, and may change this gap markedly.", "Coordinates of k are in the reciprocal axes of the conventional cell.", "The remaining notes are on the crystal's structure and ground state.", "The ground state's moments on uranium are the spins alone, without the orbital moments that spin–orbit coupling brings. The real moments on uranium, and their order, may be quite different, or they may vanish.", "r²SCAN+U can choose the wrong magnetic order, or give one to a crystal that really has none."], "caution": "The crystal's structure or ground state is in some doubt; see the notes after the results.", "structure": {"cell": {"a": 6.022, "b": 10.425, "c": 6.484, "beta": 108.01}, "sites": [["K", "2a", 0, 0, 0], ["K", "4g", 0, 0.3275, 0], ["Ca", "4h", 0, 0.1664, 0.5], ["U", "2d", 0, 0.5, 0.5], ["O", "4i", 0.2578, 0, 0.6895], ["O", "8j", 0.2163, 0.3468, 0.689]], "relaxed_in": "r²SCAN+U (U = 1 eV on uranium)", "starting_structure": "a calculated one from the Alexandria database"}, "values": {"band_gap_eV": 4.03, "gap_type": "direct", "valence_top_at": "Γ", "conduction_bottom_at": "Γ", "least_direct_gap_eV": 4.03, "band_gap_with_spin_orbit_eV": null, "sizes_of_the_largest_moments_within_atomic_spheres_μB": {"U": 0.89}}, "ground_state": {"method": "r²SCAN+U", "program": "dft", "energy_above_hull_meV_per_atom": 0, "band_gap_eV": 2.84, "band_gap_with_spin_orbit_eV": 2.53, "magnetic_order": "ferromagnetic", "kind_of_order_is_decided_in_this_method": false}, "notes_on_the_results": {"notes": ["Both edges belong to the majority spin.", "The valence bands are as high at the zone-boundary point k = (0, 1, 0), to within 0.01 eV.", "The conduction bands are as low at the zone-boundary point k = (0, 0, 0.5), to within 0.01 eV.", "HSE06 with spin–orbit coupling isn't set up here for magnets. The change that the coupling makes in r²SCAN+U would leave a gap of 3.72 eV, but what it does to this partly filled shell there needn't hold in HSE06.", "The remaining notes are on the crystal's structure and ground state.", "The magnetic order is undecided, since the lowest states are too close to rank with confidence."]}, "run_times": {"this_property": ["HSE06 single point with band energies, 2 runs (12 atoms, 36 k-points, bands at 7 k-points, spin-polarised): 1.9 to 3.4 min each on 16 vCPUs.", "PBEsol+U single point, 2 runs (12 atoms, 18 k-points, spin-polarised): 13 s each on 4 vCPUs (Intel Xeon).", "PBEsol+U search for the lowest filling of the orbitals (12 atoms, 18 k-points, spin-polarised, light settings): 73 s on 4 vCPUs (Intel Xeon).", "Together these used 91 vCPU-minutes."]}}